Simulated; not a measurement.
{"formula": "C10H4CuN5O2", "space_group": "P-1", "property": "band gap", "method": {"name": "HSE06, without phonons or spin–orbit coupling, but for the values that name the coupling", "program": "dft", "known_error": "In our tests on 80 compounds of Cu or Ag, HSE06 missed the measured gap by 0.35 eV on average, and was usually too narrow."}, "notes": ["Coordinates of k are in the reciprocal axes of the conventional cell."], "values": {"band_gap_eV": 1.87, "gap_type": "indirect", "valence_top_at": "zone-boundary point k = (0, 0, 0.5)", "conduction_bottom_at": "zone-boundary point k = (0, 0.5, 0.5)", "least_direct_gap_eV": 1.92, "least_direct_gap_at": "zone-boundary point k = (0, 0.5, 0.5)", "band_gap_with_spin_orbit_eV": 1.87}, "structure": {"cell": {"a": 7.241, "b": 8.039, "c": 8.977, "alpha": 86.83, "beta": 74.94, "gamma": 90.03}, "sites": [["Cu", "2i", 0.1663, 0.1861, 0.1487], ["C", "2i", 0.1428, 0.3293, 0.5976], ["C", "2i", 0.2115, 0.8145, 0.596], ["C", "2i", 0.2369, 0.1625, 0.8066], ["C", "2i", 0.2689, 0.5571, 0.051], ["C", "2i", 0.2814, 0.2294, 0.6554], ["C", "2i", 0.2911, 0.7319, 0.0071], ["C", "2i", 0.3397, 0.9474, 0.3489], ["C", "2i", 0.3687, 0.8344, 0.4652], ["C", "2i", 0.4278, 0.3593, 0.4157], ["C", "2i", 0.4553, 0.2404, 0.5438], ["O", "2i", 0.0271, 0.6527, 0.3409], ["O", "2i", 0.4493, 0.5893, 0.6968], ["N", "2i", 0.0757, 0.8124, 0.699], ["N", "2i", 0.194, 0.1191, 0.9371], ["N", "2i", 0.239, 0.4026, 0.4553], ["N", "2i", 0.2476, 0.418, 0.0906], ["N", "2i", 0.3085, 0.0442, 0.2578], ["H", "2i", 0.1755, 0.4871, 0.3951], ["H", "2i", 0.2119, 0.8016, 0.1034], ["H", "2i", 0.2348, 0.7591, 0.9071], ["H", "2i", 0.4423, 0.7677, -0.0233]], "relaxed_in": "r²SCAN+rVV10", "starting_structure": "a measured one from the Crystallography Open Database"}, "ground_state": {"method": "r²SCAN+rVV10", "program": "dft", "energy_above_hull_meV_per_atom": 298, "band_gap_eV": 1.01, "magnetic_order": "none"}, "notes_on_the_results": {"notes": ["Spin–orbit coupling doesn't change the gap in r²SCAN on this structure, and so is taken not to change HSE06's.", "The remaining notes are on the crystal's structure and ground state.", "Its volume ends 6% smaller than in the measured structure from which it began. The calculation leaves out thermal and zero-point expansion."]}, "run_times": {"this_property": ["HSE06 single point with band energies (44 atoms, 36 k-points, bands at 6 k-points): 57 s on 32 vCPUs (AMD EPYC).", "r²SCAN single point, 2 runs (44 atoms): 12 s (24 k-points) and 19 s (80 k-points) on 16 vCPUs (AMD EPYC).", "r²SCAN single point with band energies, 2 runs (44 atoms, 24 k-points): 12 s (bands at 30 k-points) and 26 s (bands at 106 k-points) on 16 vCPUs (AMD EPYC).", "r²SCAN+SOC single point with band energies (44 atoms, 24 k-points, with a search for the band edges over many further k-points): 38 s on 16 vCPUs (AMD EPYC).", "Together these used 59 vCPU-minutes.", "Of these, the runs added for a study of the band edges with spin–orbit coupling (methods run: r²SCAN, r²SCAN+SOC) used 29 vCPU-minutes.", "A calculation may also rest on runs that weren't added for it."]}}